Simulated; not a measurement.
{"formula": "DyNiBi", "space_group": "F-43m", "property": "Seebeck coefficient against doping and temperature", "of": {"carriers": "holes"}, "method": {"name": "Boltzmann equation at a constant relaxation time, on r²SCAN's bands with spin–orbit coupling", "program": "VASP 6.6.1 and BoltzTraP2 26.3.1", "known_error": "In our tests on 18 doped crystals with gaps under 1 eV in r²SCAN, it missed 76 measured coefficients by 24 μV/K in the median, and nine in ten by under 100."}, "notes": ["The bands are VASP's, with its own PAW files, since our DFT code can't give spin–orbit coupling with the PAW files that we made to hold 4f in the core. So their gap without the coupling can differ from the ground state's.", "BoltzTraP2 interpolated the bands from 198 k-points that symmetry leaves distinct, and misses further points near the edges by about 2 meV.", "In an intermetallic compound of a transition metal, HSE06 can make the gap far too wide.", "Each mass is that of one parabolic band with as many holes and the same conductivity or Seebeck coefficient. Those are of the holes alone, and count the undoped crystal's own among them.", "While one sign of carrier conducts, the coefficient depends on how the relaxation time changes with energy, and not on its length. The second set of values has scattering in proportion to the density of states, which in doped crystals missed measurements by more, nearly always falling short, and sometimes had the wrong sign.", "The highest power factor is sought among the dopings of 10¹⁷ to 10²¹ per cm³ that give the coefficient the carriers' own sign, and leave the Fermi level within 0.5 eV of the gap.", "Doping only moves the Fermi level in the static crystal's bands, which is crude at 10²¹ per cm³. Phonon drag and polarons are left out, and whether the crystal can be so doped or so heated isn't calculated.", "The remaining notes are on the crystal's structure and ground state.", "Dy is calculated as trivalent, with its 4f electrons held in the core, so their moment and levels are left out. Its PAW file is pslibrary's, regenerated with an added f projector that was set by agreement with VASP.", "Without spin–orbit coupling, the gap in r²SCAN of a compound of Pb, Bi or Po can be far wider than the real one, as it is in PbTe and Bi₂Te₃.", "The ground state's values with spin–orbit coupling are our DFT code's without it, plus the changes that VASP finds in r²SCAN, since our DFT code can't add it with our PAW files that hold 4f electrons in the core."], "caution": "Some of these results are doubtful; see the notes after them.", "structure": {"cell": {"a": 6.428}, "sites": [["Dy", "4a", 0, 0, 0], ["Ni", "4c", 0.25, 0.25, 0.25], ["Bi", "4b", 0.5, 0.5, 0.5]], "relaxed_in": "r²SCAN", "starting_structure": "a calculated one from the Materials Project"}, "values": {"net_doping_per_cm3": [1e+18, 1e+19, 1e+20, 1e+21], "seebeck_coefficient_microvolt_per_K": {"300 K": [384, 251, 96, 27], "600 K": [22, 150, 162, 55], "900 K": [-13, 20, 163, 83]}, "seebeck_coefficient_with_scattering_by_density_of_states_microvolt_per_K": {"300 K": [372, 198, 59, 1], "600 K": [208, 218, 109, 6], "900 K": [134, 143, 132, 15]}, "conductivity_over_relaxation_time_1e18_per_ohm_m_s": {"300 K": [0.073, 0.65, 6.3, 46], "600 K": [0.93, 1.1, 6.1, 45], "900 K": [3.6, 3.7, 6.5, 43]}, "undoped_seebeck_coefficient_microvolt_per_K": {"300 K": 63, "600 K": 3, "900 K": -17}, "undoped_seebeck_coefficient_with_scattering_by_density_of_states_microvolt_per_K": {"300 K": 400, "600 K": 204, "900 K": 133}, "undoped_conductivity_over_relaxation_time_1e18_per_ohm_m_s": {"300 K": 0.03, "600 K": 0.92, "900 K": 3.6}, "undoped_carriers_of_each_sign_per_cm3": {"300 K": 2.8e+17, "600 K": 8.7e+18, "900 K": 3.5e+19}, "fermi_level_below_the_valence_band_top_eV": {"300 K": [-0.06, 0.0, 0.11, 0.41], "600 K": [-0.07, -0.05, 0.08, 0.4], "900 K": [-0.06, -0.05, 0.05, 0.37]}, "conductivity_mass_in_electron_masses": {"300 K": [0.43, 0.44, 0.44, 0.61], "600 K": [0.45, 0.45, 0.47, 0.63], "900 K": [0.49, 0.49, 0.5, 0.66]}, "seebeck_mass_in_electron_masses": {"300 K": [0.68, 0.69, 0.74, 0.91], "600 K": [0.73, 0.73, 0.75, 0.93], "900 K": [0.78, 0.78, 0.79, 0.96]}, "highest_power_factor_over_relaxation_time_1e10_W_per_m_K2_s": {"300 K": 6.0, "600 K": 17, "900 K": 30}, "doping_at_that_power_factor_per_cm3": {"300 K": 7e+19, "600 K": 2e+20, "900 K": 5e+20}, "seebeck_coefficient_at_that_power_factor_microvolt_per_K": {"300 K": 115, "600 K": 126, "900 K": 111}, "gap_of_these_bands_eV": 0.26}, "ground_state": {"method": "r²SCAN", "program": "our DFT code", "energy_above_hull_meV_per_atom": 0, "magnetic_order_without_4f_moments": "none"}, "notes_on_the_results": {"notes": ["The undoped crystal's own electrons and holes change the coefficient by 10 μV/K or more up to 10¹⁸ per cm³ at 300 K, up to 10¹⁹ at 600 K and up to 10²⁰ at 900 K, and the second set's often at heavier doping and lower temperature too. Those values, of which some even have their sign reversed, hang on the gap, and on giving electrons and holes the same relaxation time. In our DFT code and without spin–orbit coupling, HSE06 gives these bands a gap of 0.31 eV.", "The bands have a gap of 0.26 eV, against a gap of 0.32 eV without spin–orbit coupling. The 4f electrons of Dy are held in the core. That leaves out their moments, which would scatter the carriers, and their levels, which may lie in the gap and trap them.", "Within 0.3 eV of their top, the valence bands have maxima at Γ (one valley, shared by 2 bands).", "The undoped values hang on the gap, and the coefficient above all on the assumption that electrons and holes have the same relaxation time. At 900 K the two sets disagree even in its sign, so the bands alone don't settle it.", "The remaining notes are on the crystal's structure and ground state.", "The ground state's band edges weren't searched for again with spin–orbit coupling, so its gap with that may be too wide."]}, "run_times": {"this_property": ["VASP, r²SCAN single point, 2 runs (3 atoms): 38 s (4×4×4 k-mesh, light settings) and 50 s (7×7×7 k-mesh) on 4 vCPUs (AMD EPYC).", "VASP, r²SCAN single point with band energies (3 atoms, 7×7×7 k-mesh, bands at 79 k-points): 2.2 min on 4 vCPUs (AMD EPYC).", "VASP, r²SCAN+SOC single point with band energies, 4 runs (3 atoms, 7×7×7 k-mesh): from 12 min (bands at 32 k-points) to 24 min (bands at 29 k-points) on 4 vCPUs, summing to 78 min.", "BoltzTraP2, band interpolation and Boltzmann transport (3 atoms, 10 bands, 198 irreducible k-points): 17 s on 4 vCPUs (AMD EPYC).", "BoltzTraP2, band interpolation and search for valleys (3 atoms, 10 bands, 198 irreducible k-points): 15 s on 4 vCPUs (AMD EPYC).", "Together these used 5.5 vCPU-hours."]}}